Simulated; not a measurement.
{"material": "Pm-3m YZn(110) on P6/mmm HfB₂(10-11)", "family": "joints between two conductors", "design": {"substrate": "HfB2", "film": "YZn", "fit": 1}, "method": "One abrupt interface between two stoichiometric slabs in vacuum, at 0 K, with the film strained to the substrate. Indices are on the axes of each space group's standard setting. Each crystal was relaxed beforehand in r²SCAN+rVV10 in VASP. The learned potential PET-MAD ranked its faces and endings, and with D3 chose the arrangement, and but for magnetic metals and some other magnets set the film's thinning and inner displacements and each slab's far face, which DFT holds as they are. r²SCAN+rVV10 in our DFT code (PAW, 480 eV, dipole correction) relaxed up to 6 Å on each side of the interface, and the same atoms of each slab alone, for up to three pairs of endings. The values are those of the pair with the highest work of separation less the cost of its two cuts, which is the potential's less what the bare slabs gain in DFT.", "check_against_measurements": {"summary": "The works were compared with published values for 30 pairs. The 6 pairs of solid elements, whose values rest on estimated surface energies, were 0.27 J/m² off (root mean square), but the 24 of a metal on a carbide, nitride or boride, mostly measured as liquid drops and then raised by 28% (the median by which the solid metals' calculated surface energies exceed their liquids' measured surface tensions), were 1.3 J/m² too high on average, and their differences hardly beat predicting none (1.15 against 1.26 J/m²). The work functions of 41 faces, nearly all of elements, were 0.31 eV off, and 0.11 eV too low on average. Works between other compounds, and the distance, are unchecked. About a fifth of the library was added after this comparison: most of its magnets, ordered alloys and semimetals, every crystal of over 24 atoms, and those with Pr, Nd or a noble gas.", "properties": {"work of separation": {"bar": "missed, with an error in a change of 1.18 J/m², against a bar of 0.45 and 1.44 for predicting no change", "least_change_taken_as_resolved": "1.45 J/m²"}, "contact potential": {"bar": "missed, with an error in a change of 0.41 eV, against a bar of 0.30 and 0.82 for predicting no change", "least_change_taken_as_resolved": "0.45 eV"}}}, "warnings": ["Nothing tests how far the two crystals would react in time, or whether this interface could be grown. Other faces, endings or oxygen contents can give very different values."], "substrate": {"formula": "HfB2", "space_group": "P6/mmm", "lattice_lengths_A": [3.133, 3.133, 3.475], "face": "(10-11)", "cells_in_the_ending": 1, "outer_planes_before_relaxing": "B, Hf at 0.4 Å, B at 0.7 Å, B at 2.1 Å", "on_the_relaxed_bare_face": "each element's outermost atom lies at a depth of 0.0 Å for B and 0.2 Å for Hf", "bare_work_function_eV": 4.35}, "film": {"formula": "YZn", "space_group": "Pm-3m", "lattice_lengths_A": [3.553, 3.553, 3.553], "face": "(110)", "cells_in_the_ending": 1, "outer_planes_before_relaxing": "YZn, YZn at 2.5 Å", "on_the_relaxed_bare_face": "each element's outermost atom lies at a depth of 0.0 Å for Y and 0.0 Å for Zn", "note": "The lattice lengths are the unstrained crystal's, and the bare levels the strained film's.", "bare_work_function_eV": 3.72}, "fit": "3 cells of YZn(110) on 4 of HfB₂(10-11), with [1-11] along [1-210], in 55.2 Å² and 102 atoms; the film is strained by +1.8% and +1.3% in the plane and −1.1% along its normal", "values": {"work_of_separation_J_per_m2": 3.02, "shortest_distance_across_A": 2.23, "contact_potential_eV": -0.62}, "standard_errors": {}, "definitions": {"work_of_separation_J_per_m2": "The energy to part the interface into two relaxed slabs, with the film still strained.", "shortest_distance_across_A": "The shortest distance between an atom of the substrate and one of the film.", "contact_potential_eV": "The film's work function less the substrate's, on the bare faces that join."}, "search": ["the learned potential PET-MAD, with D3's dispersion, relaxed 32 placings, and has a work of separation of 3.38 J/m² for this one", "HfB₂ ends, before relaxing and in one cell of its face, in B, Hf at 0.4 Å, B at 0.7 Å, B at 2.1 Å", "YZn ends, before relaxing and in one cell of its face, in YZn, YZn at 2.5 Å"], "other_endings": [], "bonding": "shortest distance across 2.23 Å (Zn–B, the film's atom first); contacts within 1.17 times their covalent radii and 0.7 Å of both atoms' shortest: Zn–B 7.2 per nm² at 2.23–2.39 Å, Y–B 12.7 per nm² at 2.54–2.90 Å, Zn–Hf 7.2 per nm² at 2.84–2.96 Å, Y–Hf 7.2 per nm² at 3.18–3.39 Å", "structure": {"cell_A": [[-6.266, 0.0, 0.0], [0.0, -8.818, 0.0], [0.0, 0.0, 38.4]], "symbols": "B Hf B B Hf B B Hf B B Hf B B Hf B B Hf B B Hf B B Hf B B Hf B B Hf B B Hf B B Hf B B Hf B B Hf B B Hf B B Hf B B Hf B B Hf B B Hf B B Hf B B Hf B B Hf B B Hf B B Hf B Y Zn Y Zn Y Zn Y Zn Y Zn Y Zn Y Zn Y Zn Y Zn Y Zn Y Zn Y Zn Y Zn Y Zn Y Zn", "substrate_atoms": 72, "positions_from_the_learned_potential_A": [[-4.7, -2.13, 7.59], [-3.13, -3.98, 7.85], [-3.13, -1.51, 8.08], [-3.13, -0.36, 9.61], [-4.7, -2.28, 9.99], [-3.13, -4.2, 10.29], [-3.13, -3.08, 11.74], [-3.13, -0.59, 12.09], [-4.7, -2.53, 12.44], [-4.7, -1.41, 13.87], [-3.13, -3.34, 14.22], [-3.13, -0.86, 14.56], [-4.7, -4.16, 16.01], [-4.7, -1.67, 16.31], [-3.13, -3.6, 16.72], [-3.15, -2.45, 18.16], [-4.69, -4.35, 18.47], [-4.73, -1.87, 18.72], [-1.56, -2.13, 7.59], [-6.26, -3.98, 7.85], [-6.26, -1.51, 8.08], [-6.27, -0.36, 9.61], [-1.57, -2.28, 9.99], [-0.0, -4.2, 10.29], [-6.27, -3.08, 11.74], [-0.0, -0.59, 12.09], [-1.57, -2.53, 12.44], [-1.57, -1.41, 13.87], [-0.0, -3.34, 14.22], [-0.0, -0.86, 14.56], [-1.57, -4.16, 16.01], [-1.57, -1.67, 16.32], [-0.01, -3.6, 16.71], [-0.01, -2.44, 18.09], [-1.56, -4.35, 18.53], [-1.59, -1.83, 18.76], [-3.13, -6.54, 7.59], [-1.57, -8.39, 7.85], [-1.56, -5.92, 8.08], [-1.57, -4.77, 9.61], [-3.13, -6.69, 9.99], [-1.57, -8.6, 10.29], [-1.57, -7.49, 11.74], [-1.57, -5.0, 12.09], [-3.13, -6.93, 12.44], [-3.13, -5.82, 13.87], [-1.56, -7.75, 14.21], [-1.57, -5.27, 14.58], [-3.13, -8.55, 15.97], [-3.12, -6.08, 16.36], [-1.56, -8.0, 16.69], [-1.55, -6.9, 18.21], [-3.15, -8.78, 18.38], [-3.12, -6.33, 18.84], [-6.26, -6.54, 7.59], [-4.7, -8.39, 7.85], [-4.7, -5.92, 8.08], [-4.7, -4.77, 9.61], [-0.0, -6.69, 9.99], [-4.7, -8.6, 10.29], [-4.7, -7.49, 11.74], [-4.7, -5.0, 12.09], [-6.27, -6.93, 12.44], [-0.0, -5.82, 13.87], [-4.7, -7.75, 14.21], [-4.7, -5.27, 14.58], [-6.26, -8.56, 15.98], [-0.0, -6.08, 16.37], [-4.7, -7.99, 16.68], [-4.69, -6.86, 18.15], [-6.24, -8.79, 18.42], [-6.25, -6.31, 18.9], [-1.63, -7.94, 30.81], [-4.76, -7.94, 30.78], [-3.71, -6.46, 28.36], [-2.67, -0.58, 28.39], [-1.63, -7.93, 25.89], [-4.76, -7.93, 25.89], [-3.73, -6.52, 23.44], [-2.62, -0.58, 23.44], [-1.6, -7.63, 20.87], [-4.63, -7.46, 20.49], [-3.71, -2.06, 30.81], [-0.58, -2.06, 30.78], [-5.8, -0.58, 28.36], [-4.76, -3.52, 28.39], [-3.72, -2.05, 25.89], [-0.58, -2.05, 25.89], [-5.79, -0.64, 23.19], [-4.71, -3.46, 23.51], [-3.31, -2.13, 20.83], [-0.18, -2.14, 20.46], [-5.8, -5.0, 30.81], [-2.67, -5.0, 30.78], [-1.62, -3.52, 28.36], [-0.58, -6.46, 28.39], [-5.81, -4.99, 25.89], [-2.67, -4.99, 25.89], [-1.69, -3.57, 23.46], [-0.59, -6.57, 23.56], [-5.97, -4.92, 21.32], [-3.04, -5.08, 20.86]], "relaxed_positions_A": [[-4.7, -2.13, 7.59], [-3.13, -3.98, 7.85], [-3.13, -1.51, 8.08], [-3.13, -0.36, 9.61], [-4.7, -2.28, 9.99], [-3.13, -4.2, 10.29], [-3.13, -3.08, 11.74], [-3.13, -0.59, 12.09], [-4.7, -2.53, 12.44], [-4.7, -1.41, 13.87], [-3.13, -3.34, 14.23], [-3.13, -0.84, 14.56], [-4.7, -4.15, 16.03], [-4.7, -1.66, 16.34], [-3.13, -3.59, 16.74], [-3.14, -2.45, 18.19], [-4.7, -4.35, 18.49], [-4.72, -1.87, 18.74], [-1.56, -2.13, 7.59], [-6.26, -3.98, 7.85], [-6.26, -1.51, 8.08], [-6.27, -0.36, 9.61], [-1.57, -2.28, 9.99], [-0.0, -4.2, 10.29], [-6.27, -3.08, 11.74], [0.0, -0.59, 12.09], [-1.57, -2.53, 12.44], [-1.57, -1.41, 13.87], [-0.0, -3.34, 14.23], [-0.0, -0.84, 14.56], [-1.57, -4.16, 16.04], [-1.57, -1.66, 16.34], [-0.01, -3.59, 16.73], [-0.02, -2.44, 18.12], [-1.56, -4.37, 18.55], [-1.59, -1.83, 18.77], [-3.13, -6.54, 7.59], [-1.57, -8.39, 7.85], [-1.56, -5.92, 8.08], [-1.57, -4.77, 9.61], [-3.13, -6.69, 9.99], [-1.57, -8.6, 10.29], [-1.57, -7.49, 11.74], [-1.57, -5.0, 12.09], [-3.13, -6.93, 12.44], [-3.13, -5.82, 13.87], [-1.56, -7.74, 14.22], [-1.57, -5.26, 14.58], [-3.13, -8.55, 16.0], [-3.13, -6.07, 16.4], [-1.56, -7.98, 16.7], [-1.55, -6.9, 18.24], [-3.14, -8.78, 18.38], [-3.11, -6.34, 18.87], [-6.26, -6.54, 7.59], [-4.7, -8.39, 7.85], [-4.7, -5.92, 8.08], [-4.7, -4.77, 9.61], [-0.0, -6.69, 9.99], [-4.7, -8.6, 10.29], [-4.7, -7.49, 11.74], [-4.7, -5.0, 12.09], [-6.27, -6.93, 12.44], [0.0, -5.82, 13.87], [-4.7, -7.74, 14.22], [-4.7, -5.26, 14.58], [-6.26, -8.56, 16.01], [0.0, -6.07, 16.4], [-4.7, -7.98, 16.7], [-4.69, -6.87, 18.18], [-6.24, -8.8, 18.45], [-6.25, -6.32, 18.91], [-1.64, -7.92, 30.82], [-4.77, -7.92, 30.79], [-3.73, -6.45, 28.37], [-2.68, -0.57, 28.41], [-1.64, -7.92, 25.9], [-4.78, -7.92, 25.9], [-3.75, -6.51, 23.47], [-2.6, -0.57, 23.46], [-1.61, -7.62, 20.92], [-4.6, -7.45, 20.5], [-3.73, -2.05, 30.82], [-0.59, -2.05, 30.79], [-5.82, -0.57, 28.37], [-4.77, -3.51, 28.41], [-3.73, -2.04, 25.9], [-0.6, -2.04, 25.9], [-5.78, -0.63, 23.2], [-4.7, -3.48, 23.52], [-3.33, -2.13, 20.86], [-0.16, -2.25, 20.42], [-5.82, -4.99, 30.82], [-2.68, -4.98, 30.79], [-1.64, -3.51, 28.37], [-0.59, -6.45, 28.41], [-5.82, -4.98, 25.9], [-2.69, -4.98, 25.9], [-1.68, -3.55, 23.45], [-0.63, -6.55, 23.6], [-5.99, -4.97, 21.34], [-3.07, -5.1, 20.85]], "largest_force_eV_per_A": 0.021}, "run_times": ["structure search with the learned potential PET-MAD and D3 (102 atoms): 181 s on 16 vCPUs (AMD EPYC).", "r²SCAN+rVV10 relaxation of a slab in our DFT code, 3 runs (30 to 102 atoms): 19 to 212 s each on 16 vCPUs (AMD EPYC, Intel Xeon).", "r²SCAN+rVV10 single point of a slab in our DFT code, 3 runs (30 to 102 atoms): 23 to 232 s each on 16 vCPUs (AMD EPYC)."]}